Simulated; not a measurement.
{"defect": "a dangling bond on Si, backed by two Si and one Ge", "passivant": "S", "place": "0.8 Å into the Si₀.₅Ge₀.₅ from interface 2, strained Si₀.₅Ge₀.₅(001) under SiO₂", "stack": "SiO₂ on strained Si₀.₅Ge₀.₅(001)", "series": ["one dangling bond's passivants (at H110, a dangling bond on Si, backed by two Si and one Ge) in a stack of SiO₂ on strained Si₀.₅Ge₀.₅(001), by the passivant", "S on the dangling bonds in a stack of SiO₂ on strained Si₀.₅Ge₀.₅(001)", "S, at the dangling bond that H110 leaves in a stack of SiO₂ on Si(001) (model 3), and in stacks of the same bonding, by the channel's share of Ge"], "model": "The clean cell has 208 atoms and is 10.9 × 10.9 Å in the plane. It repeats 18 Å of Si₀.₅Ge₀.₅ and 12 Å of amorphous SiO₂, with no vacuum. In the plane the Si₀.₅Ge₀.₅ has r²SCAN's lattice constant of Si (a = 5.444 Å). The alloy is ordered, but its atoms that bond to the film's anions are all Si, and so are those that bear H. Its band edges are those of a 16-atom cell, which in r²SCAN lay within 0.06 eV (about 10% of the gap) of the mean of six random 64-atom ones. The film is one small, fully bonded network of about 2.2 g/cm³, which stands in for the glass. The channel's atoms with one, two and three bonds to O number 2, 5 and 2 at interface 1, and 2, 5 and 0 at interface 2. The cell has the bonds of a model of SiO₂ on Si(001). That is one of 48 networks that were annealed by switching bonds under a model of springs, with six H atoms on chosen sorts of site. The learned potential PET-MAD relaxed the lowest, and r²SCAN chose among eight for a low energy, a clean gap, a small field in the channel and a usual density. The cell was aged until 47 anneals and pushes with PET-MAD proposed nothing that r²SCAN put 0.01 eV lower. r²SCAN then relaxed its atoms and its period. A real interface has many local structures, and this is only one. The disorder of so small a cell leaves a built-in field of about 0.5 V/nm in the film, in HSE06, which shifts its levels with depth.", "method": "Plane-wave PAW DFT in our DFT code, with waves that fade out about a cutoff of 510 eV and end at 561, the one k-point (¼, ¼, ¼) and 0.01 eV of Gaussian smearing. The meta-GGA r²SCAN and the screened hybrid HSE06 each relaxed all the atoms, at a fixed lattice. The learned potential PET-MAD, which knows no charge, relaxed 11 starts of the bare defect and 40 with the passivant, and proposed their forms. Rough neutral single points, and then the relaxed states' orbitals, suggested which charges could be stable with the Fermi level between about -1.6 and 2.5 eV on HSE06's scale below. No charge past ±4 was tried, nor past ±2 in a cell that differs from the clean one only by an O atom or an added H. r²SCAN relaxed the likeliest forms, and any that were built by rule, with the charge +1, 0 or −1 when bare and +2, +1, 0 or −1 with the passivant. In each charge that the passivated one held, it also relaxed any new form among the lowest two that another learned potential found from those forms and 32 or more distortions. For the passivated defect that search had two rounds, whose starts and forms are counted together, repeats included. The second had more and other distortions, and handed up to twice as many forms to r²SCAN. HSE06 relaxed the lowest of them, and further starts. Each charge's lowest state was then solved again with a free spin and a search for lower electronic states. A charge counts only if it stays at the defect, and its periodic images are removed by this study's own solution of Komsa and Pasquarello's model for layered dielectrics. The single points are only of the charges that HSE06 holds. So small a cell can't show a shallow level. A layer's band edges are calculated apart, in the same functional on a k-mesh, and lined up by the potential at its inner atoms. They are the bulk material's, and lack a thin layer's confinement, though a monolayer's are those of the lone sheet. A crystal's have r²SCAN's shift from spin–orbit coupling, which nothing else has, and a glass's lie in the tails of its bands. No energy has vibrations or temperature.", "known_errors": "Against 10 measured activation energies of H₂'s reaction with dangling bonds and of the H's loss, with zero-point terms, HSE06 was 0.35 eV off on average (16% of their size). That missed our marks, but beat predicting no change between like cases. The others' mean misses were: HISS 0.36 eV (17%), r²SCAN 0.39 eV (18%). At the Si and Ge of a channel, its barriers counted from H₂ in the gas were on average 0.33 eV too low (21%), and its energies to free an H atom 0.48 eV too high (18%). Some of the measured barriers count from H₂ dissolved in the oxide, which could move that first error by 0.1 eV (6%) either way. Those are all in Si, SiGe, SiC or SiO₂, and no other material's, passivant's or step's energy was checked. r²SCAN's anharmonic X–H stretches were on average 2.6% from 12 measured ones, some of them on free surfaces. That failed our check, as it did no better between like cases than predicting no change. Against 10 measured levels of dangling bonds at Si and SiC under SiO₂, HSE06 was 0.58 eV off on average (28% of the gap). That failed our check, as it did no better between like cases than predicting no change. On Si its +1/0 levels were on average 0.31 eV too low (28%), and its 0/−1 levels 0.13 eV too high (12%). On SiC those of a C adatom over a second-layer C, which may not be the measured centre, were 2.01 eV too high (62%). Against 46 measured levels of main-group defects in bulk crystals, placed in the middle of such stacks' channels, HSE06 gave a value for 43, and was 0.13 eV off on average (7% of the gap). That missed our marks, but beat predicting no change between like cases. Against 24 measured levels of transition metals placed likewise, HSE06 was 0.18 eV off on average (13% of the gap). That passed our check. Against 9 measured levels in insulators, which are less surely assigned, HSE06 gave a value for 7, and was 0.54 eV off on average (8% of the insulator's calculated gap), mostly too low. That missed our marks, but beat predicting no change between like cases. Against 36 measured valence offsets at insulators, HSE06 was 0.73 eV off on average (36% of their size), mostly too low. That missed our marks, but beat predicting no change between like cases. HSE06's isotropic hyperfine couplings were a median of 22% from 9 measured ones. That missed our marks, but beat predicting no change between like cases. This stack's HSE06 barrier for electrons from Si₀.₅Ge₀.₅ into amorphous SiO₂, as a mean over its interfaces, is 0.70 eV (23%) under one laboratory's measurement. A 4×4 k-mesh moved r²SCAN's formation energies of seven defects by up to 0.03 eV (about 1%) in a stack on Si that is 12 Å wide, and a Si vacancy's by 0.18 eV (about 5%) in one of 11 Å. The search for forms had one round unless the method says two, and it can miss a lower one, above all in a glass. After one round, a harder search put some charge over 0.1 eV lower in r²SCAN in 18 of 70 random defects, by 0.55 eV on average (19% of those formation energies) and up to 1.3. After two, a third round did so in 8 of 50 others, by 0.47 eV on average (23% of those formation energies) and up to 1.0. A state with fewer than two unpaired electrons had our DFT code's light search for lower electronic states, and its standard one lowered none of 180 such states. In 139 defects, VASP's r²SCAN levels on the same structures differed by 0.02 eV on average (0.8% of the first layer's HSE06 gap). In 73 cases drawn at random, a wider search from another seed found a passivated form over 0.1 eV lower in r²SCAN for 21, by up to 3.44 eV (74% of its binding energy). In 69 cases, VASP's r²SCAN binding energy on the same structures differed by 0.03 eV on average (0.5%).", "notes": ["The stack was built round an H atom at this site, so a larger passivant may have less room than one that was there as the insulator grew.", "In each charge the search preferred forms in which the passivant stays as a cap on that atom. One with other bonds can be lower.", "In HSE06 the passivant isn't only a cap, as it also bonds to other atoms: in charge +1, Si8; in charge −1, Si128. Such a charge's energies aren't those of one bond.", "Where a charge has rebonded, that goes into its binding and reaction energies too.", "At a level outside the gap of Si₀.₅Ge₀.₅, one of the two charges would in time give its carrier to those bands. It stays at the defect here, since this thin cell's gap is wider or its own atoms hold it.", "With the passivant: In HSE06's charge +1 every held start rebonded, so that the defect left the site at which it was made, or spread into the glass. A level to a charge that stayed includes that rearrangement, which needn't be undone when the carrier returns.", "With the passivant: In r²SCAN charge 0 lies 0.84 eV lower, by its relaxation alone, once the defect has moved to a site nearby, which isn't counted here.", "With the passivant: The defect may have further levels in its own layer's wider gap, since a charge whose orbital lies in the bands of Si₀.₅Ge₀.₅ can't be kept on it here.", "With the passivant: In charge −1 it lies 0.2 Å into the amorphous SiO₂ from interface 2, strained Si₀.₅Ge₀.₅(001) under SiO₂."], "conventions": "Edges, levels and orbitals count from each functional's own valence edge of Si₀.₅Ge₀.₅, where that layer comes nearest to the bare defect. A built-in field makes that edge vary with depth, which moves any energy that changes the charge. A binding energy is what it takes to remove the passivant, and a reaction energy is negative where passivation gives energy off. A solid element has its r²SCAN structure, a dense k-mesh, and no spin unless it's Cr, Mn, Fe, Co or Ni. An energy at an edge or at mid-gap has the Fermi level there in Si₀.₅Ge₀.₅, and each defect in its lowest held charge. Atoms keep their numbers in the clean stack, added ones follow those, and z runs across the layers. Each near atom is at its periodic image nearest the defect, so a bond may cross the cell's edge. An IAO charge is an atom's charge in our DFT code's intrinsic atomic orbitals.", "band_edges_eV": {"HSE06": {"Si₀.₅Ge₀.₅": {"valence": 0.0, "conduction": 0.74}, "amorphous SiO₂": {"valence": -4.68, "conduction": 2.8}}, "HISS": {"Si₀.₅Ge₀.₅": {"valence": 0.0, "conduction": 0.98}, "amorphous SiO₂": {"valence": -5.21, "conduction": 3.33}}, "TASK": {"Si₀.₅Ge₀.₅": {"valence": 0.0, "conduction": 0.72}, "amorphous SiO₂": {"valence": -4.43, "conduction": 4.07}}, "r²SCAN": {"Si₀.₅Ge₀.₅": {"valence": 0.0, "conduction": 0.42}, "amorphous SiO₂": {"valence": -4.05, "conduction": 2.32}}, "G₀W₀ from HSE06, in the bulk crystal, on HSE06's scale, with no like correction to the defect's levels": {"known_error": "G₀W₀'s edges aren't shown to be better than the hybrids'. It has no vertex terms or vibrations, its gap of Si is 1.41 eV, or 26% over the 1.12 measured at room temperature, and a start from r²SCAN made seven crystals' gaps 6 to 15% narrower.", "Si₀.₅Ge₀.₅": {"valence": -0.55, "conduction": 0.43}}}, "binding_energy_eV": {"against a free S atom": {"with both in charge +1": {"HSE06": 4.21, "HISS": 4.39}, "with both in charge 0": {"HSE06": 2.69, "HISS": 2.57, "r²SCAN": 3.11}, "with both in charge −1": {"HSE06": 3.24, "HISS": 3.29, "r²SCAN": 3.47}, "at the valence edge": {"HSE06": 3.78, "HISS": 3.98, "r²SCAN": 3.7}, "at mid-gap": {"HSE06": 3.41, "HISS": 3.48, "r²SCAN": 3.48}, "at the conduction edge": {"HSE06": 3.24, "HISS": 3.29, "r²SCAN": 3.47}}}, "reaction_energy_at_mid-gap_eV": {"exchanging atoms with orthorhombic S₈": {"HSE06": -0.56, "HISS": -0.79, "r²SCAN": -0.53}, "from H₂S, giving off H₂": {"HSE06": -0.14, "HISS": -0.29, "r²SCAN": -0.25}}, "effect on the gap of Si₀.₅Ge₀.₅": {"bare, it has a deep level in the gap; with the passivant, it has a deep level in the gap, with a charge that has rebonded": ["HSE06", "HISS", "TASK", "r²SCAN"]}, "lowest_held_charges_as_the_Fermi_level_rises_through_that_gap": {"bare": {"HSE06": ["0", "−1"], "HISS": ["0", "−1"], "TASK": ["0", "−1"], "r²SCAN": ["0", "−1"]}, "passivated": {"HSE06": ["+1", "−1"], "HISS": ["+1", "−1"], "TASK": ["+1", "−1"], "r²SCAN": ["+1", "−1"]}}, "charge_transition_levels_eV": {"bare": {"+1/0": {"HSE06": -0.44, "HISS": -0.41, "TASK": -0.66}, "0/−1": {"HSE06": 0.41, "HISS": 0.72, "TASK": 0.32, "r²SCAN": 0.2}}, "passivated": {"+1/0, which are never the lowest together in HSE06": {"HSE06": 1.09, "HISS": 1.4, "TASK": 0.65, "r²SCAN": 0.59}, "+1/−1": {"HSE06": 0.48, "HISS": 0.7, "TASK": 0.23, "r²SCAN": 0.22}, "0/−1, which are never the lowest together in HSE06": {"HSE06": -0.14, "HISS": 0.01, "TASK": -0.19, "r²SCAN": -0.16}}}, "agreement_of_the_functionals": {"spread_of_the_binding_energy_at_mid-gap": "0.07 eV, or 2% of HSE06's binding energy", "all_give_the_reaction_with_the_elements_one_sign": true}, "bare_at_mid-gap_in_HSE06": [{"charge": "0", "net_spin_moment_mu_B": 1, "atoms": [{"atom": "Si7", "bonds_angstrom": {"Si16": 2.35, "Ge15": 2.381, "Si8": 2.4}, "bond_angles_degrees": [106.2, 108.3, 111.8], "iao_charge": 0.01, "iao_charge_in_the_clean_stack": 0.12}], "largest_move_of_a_host_atom_angstrom": {"within 5 Å": 0.1, "beyond": 0.06}, "hirshfeld_spins": {"Si7": 0.57}, "hyperfine_couplings_MHz": [{"atom": "Si7", "isotope": "Si-29", "isotropic": -310.5, "principal_values": [-448.6, -242.9, -239.9]}, {"atom": "Si23", "isotope": "Si-29", "isotropic": -38.9, "principal_values": [-44.3, -36.7, -35.7]}, {"atom": "Si8", "isotope": "Si-29", "isotropic": -22.0, "principal_values": [-33.9, -17.1, -15.1]}, {"atom": "Ge24", "isotope": "Ge-73", "isotropic": -19.0, "principal_values": [-21.0, -18.4, -17.7]}], "localised_orbitals": [{"eV": 0.74, "spin": "down", "filling": 0.0, "share_on_the_near_atoms": 0.71, "largest_shares": {"Si7": 0.38, "Si8": 0.07}}], "included_correction_for_periodic_images_eV": 0.0}], "passivated_in_HSE06": [{"charge": "+1", "net_spin_moment_mu_B": 0, "atoms": [{"atom": "S209", "bonds_angstrom": {"Si7": 2.144, "Si8": 2.209}, "bond_angles_degrees": [113.5], "iao_charge": -0.37}, {"atom": "Si7", "bonds_angstrom": {"O175": 1.914, "S209": 2.144, "Si16": 2.325, "Ge15": 2.353}, "bond_angles_degrees": [105.9, 107.6, 108.3, 108.9, 110.6, 115.5], "iao_charge": 0.63, "iao_charge_in_the_clean_stack": 0.12}, {"atom": "Si8", "bonds_angstrom": {"O185": 1.62, "S209": 2.209, "Si14": 2.351, "Ge11": 2.391}, "bond_angles_degrees": [95.8, 106.2, 110.8, 110.8, 114.7, 118.6], "iao_charge": 0.81, "iao_charge_in_the_clean_stack": 0.6}], "new_bonds_angstrom": {"Si7–O175": 1.91, "Si7–S209": 2.14, "Si8–S209": 2.21}, "broken_bonds_angstrom": {"Si7–Si8": 3.64}, "largest_move_of_a_host_atom_angstrom": {"within 5 Å": 0.99, "beyond": 1.03}, "included_correction_for_periodic_images_eV": 0.03, "near_atoms_angstrom": {"S209": [0.74, 0.24, -0.31], "Si7": [-0.52, -0.95, 0.95], "O175": [-1.68, -2.05, -0.1], "Si8": [1.98, 1.69, 0.8], "Ge15": [-1.87, 0.57, 2.13], "O186": [0.0, -2.12, -2.08], "Si128": [-1.58, -2.09, -1.85], "Si16": [0.83, -2.31, 2.26], "O167": [-2.35, -0.77, -2.37], "O185": [2.54, 2.47, -0.51], "O170": [-0.99, 2.52, -2.5], "O161": [-2.79, 2.52, -0.55], "O146": [2.58, -1.64, -2.44], "Si14": [0.91, 3.19, 2.26], "Si120": [-1.7, 3.41, -1.36], "Si23": [-0.47, 1.88, 3.58], "Si116": [1.28, -2.41, -3.04], "Ge11": [3.65, 0.58, 2.09], "Ge24": [2.25, -0.83, 3.51], "O159": [0.12, 0.72, -4.26], "Si140": [-0.94, 1.93, -4.01]}}, {"charge": "0", "net_spin_moment_mu_B": 1, "atoms": [{"atom": "S209", "bonds_angstrom": {"Si7": 2.016}, "iao_charge": -0.36}, {"atom": "Si7", "bonds_angstrom": {"S209": 2.016, "Si8": 2.388, "Si16": 2.397, "Ge15": 2.454}, "bond_angles_degrees": [96.0, 100.9, 106.0, 108.4, 113.2, 130.5], "iao_charge": 0.24, "iao_charge_in_the_clean_stack": 0.12}], "new_bonds_angstrom": {"Si7–S209": 2.02}, "largest_move_of_a_host_atom_angstrom": {"within 5 Å": 0.24, "beyond": 0.29}, "hirshfeld_spins": {"S209": 0.39, "Ge15": 0.12, "Si7": 0.06}, "hyperfine_couplings_MHz": [{"atom": "S209", "isotope": "S-33", "isotropic": 6.9, "principal_values": [-35.1, -34.6, 90.5]}, {"atom": "Si7", "isotope": "Si-29", "isotropic": 27.3, "principal_values": [15.3, 33.1, 33.5]}, {"atom": "Ge15", "isotope": "Ge-73", "isotropic": -5.2, "principal_values": [-22.2, 3.0, 3.6]}, {"atom": "Si23", "isotope": "Si-29", "isotropic": -5.8, "principal_values": [-15.2, -1.8, -0.4]}], "localised_orbitals": [{"eV": -0.01, "spin": "down", "filling": 0.0, "share_on_the_near_atoms": 0.66, "largest_shares": {"S209": 0.34, "Ge15": 0.11, "Si7": 0.07}}], "included_correction_for_periodic_images_eV": -0.01}, {"charge": "−1", "net_spin_moment_mu_B": 0, "atoms": [{"atom": "S209", "bonds_angstrom": {"Si7": 2.043, "Si128": 2.449}, "bond_angles_degrees": [110.4], "iao_charge": -0.51}, {"atom": "Si7", "bonds_angstrom": {"S209": 2.043, "Ge15": 2.383, "Si16": 2.387, "Si8": 2.411}, "bond_angles_degrees": [98.9, 105.2, 106.4, 108.3, 109.1, 127.0], "iao_charge": 0.27, "iao_charge_in_the_clean_stack": 0.12}], "new_bonds_angstrom": {"Si7–S209": 2.04, "Si128–S209": 2.45}, "largest_move_of_a_host_atom_angstrom": {"within 5 Å": 0.4, "beyond": 0.18}, "localised_orbitals": [{"eV": -0.49, "spin": "both", "filling": 1.0, "share_on_the_near_atoms": 0.49, "largest_shares": {"S209": 0.21, "Ge15": 0.07, "Si7": 0.04, "Si16": 0.04}}], "included_correction_for_periodic_images_eV": 0.11}], "higher_forms_with_the_passivant": {"charge +1": {"r²SCAN": [{"eV_higher": 1.05, "net_spin_moment_mu_B": 0, "new_bonds_angstrom": {"Si7–S209": 2.04, "Ge15–S209": 2.34}, "broken_bonds_angstrom": {"Si7–Ge15": 2.91}}]}}, "charges_tried_and_not_held_with_the_passivant": {"r²SCAN": {"+2": "a hole lay in the stack's own filled states, wholly or in part"}}, "run_times": ["r²SCAN relaxation in our DFT code, 9 runs (207 to 208 atoms): 57 to 221 s each on 16 vCPUs (AMD EPYC).", "search of the defect's forms with the learned potential PET-MAD, 3 runs (207 to 208 atoms): 135 to 263 s each on 16 vCPUs (AMD EPYC, Intel Xeon).", "r²SCAN single point with a search for lower states in our DFT code, 6 runs (207 to 208 atoms): 113 to 323 s each on 16 vCPUs (AMD EPYC).", "r²SCAN rough single points on the proposed forms in our DFT code, 3 runs (207 to 208 atoms): 33 to 119 s each on 16 vCPUs (AMD EPYC, AMD EPYC 9755).", "HSE06 relaxation in our DFT code (208 atoms): 292 s on 16 vCPUs (AMD EPYC).", "HSE06 single point with a search for lower states in our DFT code, 3 runs (207 to 208 atoms): 31 to 39 s each on one H200.", "HSE06 relaxation in our DFT code (207 atoms): 25 s on one H200.", "HSE06 relaxation in our DFT code, 5 runs (207 to 208 atoms): 15 to 41 s each on one H100.", "HSE06 single point with a search for lower states in our DFT code, 4 runs (207 to 208 atoms): 34 to 45 s each on one H100.", "HISS single point with a search for lower states in our DFT code, 6 runs (207 to 208 atoms): 48 to 74 s each on one H100.", "HISS single point with a search for lower states in our DFT code (207 atoms): 49 s on one H200.", "TASK single point with a search for lower states in our DFT code, 4 runs (207 to 208 atoms): 99 to 520 s each on 16 vCPUs (AMD EPYC).", "r²SCAN relaxation in our DFT code, 15 runs (208 atoms): 12 to 32 s each on one H100.", "relaxations with a learned potential, and not DFT, 6 runs (208 atoms): 5 to 14 s each on one shared H100.", "r²SCAN single point with a search for lower states in our DFT code, 4 runs (208 atoms): 11 to 21 s each on one H100.", "TASK single point with a search for lower states in our DFT code, 3 runs (208 atoms): 12 to 14 s each on one H100."]}